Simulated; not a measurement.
{"formula": "Mg8Rh2Cu", "space_group": "C2/m", "property": "Bader charges", "method": {"name": "r²SCAN, with Bader's analysis of the density", "program": "our DFT code", "known_error": "In our tests on over 100 crystals, our DFT code's and VASP's mean charges of an element differed by 0.01 e in the median, and by about 0.3 e at most, in perchlorates, where our DFT code's match a calculation with all the electrons."}, "notes": ["Sites are numbered by element in the order of the structure's list, and are given only where an element's atoms differ by 0.05 e or more.", "A Bader charge is not an oxidation state: in a salt it's usually smaller, and in an alloy it also counts how the atoms share the space.", "Our own script averages the atoms' charges, and gives any maximum of the density on a bond between two like atoms of a non-metal or metalloid to those atoms.", "Electrons between the atoms, as in an electride, count as an atom's unless the density has a maximum there."], "values": {"mean_charges_e": {"Mg": 1.42, "Rh": -4.23, "Cu": -2.94}, "charges_of_unlike_sites_e": {"Mg1": 1.46, "Mg2": 1.44, "Mg3": 1.46, "Mg4": 1.33}, "mean_basin_volumes_Å3": {"Mg": 7.3, "Rh": 47.7, "Cu": 41.2}}, "structure": {"cell": {"a": 14.217, "b": 4.447, "c": 6.724, "beta": 113.25}, "sites": [["Mg", "4i", 0.117, 0, 0.4493], ["Mg", "4i", 0.1741, 0, 0.9204], ["Mg", "4i", 0.3375, 0, 0.7753], ["Mg", "4i", 0.4642, 0, 0.2642], ["Rh", "4i", 0.2923, 0, 0.3469], ["Cu", "2a", 0, 0, 0]], "relaxed_in": "r²SCAN", "starting_structure": "a calculated one from the Alexandria database"}, "ground_state": {"method": "r²SCAN", "program": "our DFT code", "energy_above_hull_meV_per_atom": 52, "magnetic_order": "none"}, "run_times": {"this_property": ["Our DFT code, r²SCAN single point with Bader charges (11 atoms, 480 k-points): 13 s on 16 vCPUs (AMD EPYC)."]}}